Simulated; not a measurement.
{"formula": "Sc3BBi", "space_group": "Cmmm", "property": "plasma frequency and Fermi velocity", "method": {"name": "r²SCAN", "program": "The DFT code and BoltzTraP2 26.3.1", "known_error": "In our tests on 28 metals, its plasma frequencies missed the measured ones by 13% in the median and were mostly too high, most of all in the magnets Fe and FeSn, at 1.7 and 2.6 times the measured."}, "notes": ["BoltzTraP2 interpolated the bands from 440 irreducible k-points. The sums over the Fermi surface are at 300 K, without spin–orbit coupling. The plasma frequency is Drude's, unscreened. All electrons are taken to have one mean free path λ, which isn't calculated. Correlations that make electrons heavier are left out.", "These are the figures of the magnetic order that is given, and can change much with that order."], "caution": "The crystal's structure or ground state is in some doubt; see the notes after the results.", "values": {"plasma_frequency_eV": 2.14, "rms_fermi_velocity_1e5_m_per_s": 2.77, "resistivity_times_mean_free_path_1e-16_ohm_m2": 32.5, "lowest_plasma_frequency_eV": 1.94, "highest_plasma_frequency_eV": 2.43, "resistivity_times_mean_free_path_along_best_axis_1e-16_ohm_m2": 24.8, "resistivity_times_mean_free_path_along_worst_axis_1e-16_ohm_m2": 39.8, "spin_polarisation_of_current_percent": 26}, "structure": {"cell": {"a": 6.533, "b": 13.815, "c": 4.641}, "sites": [["Sc", "4e", 0.25, 0.25, 0], ["Sc", "4g", 0.2416, 0, 0], ["Sc", "4j", 0, 0.1296, 0.5], ["B", "4i", 0, 0.1268, 0], ["Bi", "4j", 0, 0.3631, 0.5]], "relaxed_in": "r²SCAN", "starting_structure": "a calculated one from the Alexandria database"}, "ground_state": {"method": "r²SCAN", "program": "dft", "energy_above_hull_meV_per_atom": 78, "magnetic_order": "ferromagnetic", "kind_of_order_is_decided_in_this_method": false}, "notes_on_the_results": {"notes": ["The plasma frequency is 2.43 eV along c, 2.02 along b and 1.94 along a, with a root mean square of 2.14.", "The resistivity times λ is 24.8 × 10⁻¹⁶ Ω m² along c, 37.3 along b and 39.8 along a, with a harmonic mean of 32.5.", "The mean plasma frequency is 1.70 eV for the majority spin and 1.30 eV for the minority spin, which add in squares. In these sums the two spins have 0.20 and 0.28 states per eV and atom, with root-mean-square velocities of 3.37 and 2.22 × 10⁵ m/s. With one relaxation time, the current's spin polarisation is 26%, in favour of the majority spin.", "The remaining notes are on the crystal's structure and ground state.", "The magnetic order is undecided, since a rougher run with opposed spins, which are slight within the atomic spheres, ended near or below parallel spins and wasn't followed up. DFT often gives a metal weak moments that the real one lacks, so this one's may not be real."]}, "run_times": {"this_property": ["r²SCAN single point with band energies, 5 runs (10 atoms, 432 k-points, spin-polarised): from 19 s (bands at 69 k-points) to 93 s (bands at 320 k-points) on 16 vCPUs (Intel Xeon), summing to 4.0 min.", "BoltzTraP2, band interpolation and Boltzmann transport, 3 runs (10 atoms, 12 bands): from 4 s (69 irreducible k-points) to 4 s (440 irreducible k-points) on 4 vCPUs (Intel Xeon), summing to 12 s.", "Together these used 64 vCPU-minutes."]}}